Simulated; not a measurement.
{"formula": "YZnAl", "space_group": "Pnma", "property": "electric field gradients and quadrupole couplings", "method": {"name": "r²SCAN", "program": "dft", "known_error": "In our tests on 74 crystals, none a known magnet or with a U, 83 quadrupole couplings lay typically 10% from the measured ones, but small ones can be far off, and in four salts with nearly degenerate d orbitals Fe's Mössbauer splittings were mostly 1.6 to 3 times too large."}, "notes": ["The gradients are for atoms at rest. Vzz is the tensor's principal value of largest size. A coupling is the size of eQVzz/h, for the isotope's tabulated quadrupole moment Q (Stone, IAEA, INDC(NDS)-0833, 2021).", "The gradients are those of the magnetic state, whose order, uneven filling of the orbitals or slight distortion can give a site a gradient or an asymmetry that the structure's symmetry forbids. Where it makes a site's atoms differ, the largest is given. An NQR line leaves out the hyperfine field of that order, which would split it."], "caution": "Some of these results are doubtful; see the notes after them.", "structure": {"cell": {"a": 7.199, "b": 4.449, "c": 7.647}, "sites": [["Y", "4c", 0.0032, 0.25, 0.2185], ["Zn", "4c", 0.2949, 0.25, 0.9155], ["Al", "4c", 0.2078, 0.25, 0.5865]], "relaxed_in": "r²SCAN", "starting_structure": "a guess, made by putting other elements into another crystal's structure, and relaxing or resizing it with learned potentials"}, "values": {"sites": {"Y": {"Vzz_1e21_V_per_m2": -3.7, "asymmetry": 0.48}, "Zn": {"Vzz_1e21_V_per_m2": 3.62, "asymmetry": 0.08, "isotope": "67Zn", "quadrupole_coupling_size_MHz": 10.7, "highest_NQR_line_MHz": 3.2}, "Al": {"Vzz_1e21_V_per_m2": 1.72, "asymmetry": 0.07, "Vzz_axis": "at 84° to its shortest bond (to Zn)", "isotope": "27Al", "quadrupole_coupling_size_MHz": 6.1, "highest_NQR_line_MHz": 1.83}}}, "ground_state": {"method": "r²SCAN", "program": "dft", "energy_above_hull_meV_per_atom": 0, "magnetic_order": "ferromagnetic"}, "notes_on_the_results": {"notes": ["Among the atoms of Al, Vzz lies along 2 different directions.", "By Löwdin's projections, Al's p orbital along the axis of Vzz holds 0.93 electrons, and the two across it 1.02 each on average. These counts move charge from anions to cations, so they compare only between sites with like neighbours, and to about 0.03 electron. In our tests an imbalance of under 0.2 electron followed the gradient poorly.", "At Y and Zn, a coarser mesh of k-points may change the gradient by up to a quarter, or by 0.04 × 10²¹ V/m² where it is small.", "The remaining notes are on the crystal's structure and ground state.", "DFT often gives a metal weak moments that the real one lacks, so this one's may not be real."]}, "run_times": {"this_property": ["r²SCAN single point with electric field gradients, 2 runs (12 atoms, spin-polarised): 35 s (400 k-points) and 1.8 min (720 k-points) on 16 vCPUs (Intel Xeon).", "r²SCAN single point (12 atoms, 400 k-points, spin-polarised): 21 s on 16 vCPUs (AMD EPYC).", "Together these used 43 vCPU-minutes."]}}